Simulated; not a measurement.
{"material": "amorphous SiO₂/largely crystalline HfO₂ with an oxide layer of 75% Li and 25% Al", "family": "dipole layers between amorphous silica and largely crystalline hafnia", "design": {"dopant": "Al", "codopant": "Li", "share": 75}, "added_cations_1e14_per_cm2": {"Al": 1.81, "Li": 5.44}, "method": "Learned potentials made this structure. NEP89 quenched the two films, and PET-MAD relaxed them, and then, with every mass set to 25 u, melted the middle of the stack at 5000 K, held it at 3200 K for 4.5 ps, cooled it to 1400 K in 9 ps and then to 100 K, and relaxed it. r²SCAN at 500 eV (PAW, Γ point, dipole correction) then relaxed it for up to 12 steps, towards 0.12 eV/Å. Atoms tagged 0 stayed where the potentials put them, and those tagged 2 moved as one body. The undoped stacks' and crystalline oxides' values were calculated beforehand in the DFT code, with the same PAW files. A threshold shift is the vacuum step of a blank, which is the same stack with a layer of HfO₂, less this stack's.", "check_against_measurements": "This method missed its check: for six elements, differences between mean shifts were 0.32 V off, where 0.25 was allowed and predicting no change gives 0.44. That supports a large change's direction, and not its size. The other quantities are unchecked. Measured with Al alone, in other stacks: +40 mV for each 10¹⁴/cm² (Suarez-Segovia et al., IEEE Electron Device Letters), and +0.12 V for 0.56 nm of its oxide (Zheng et al., IEEE Transactions on Electron Devices, 2022). No measured shift was compared for Li.", "limits": "There is no silicon channel, gate metal or fixed charge, and the layer was put at the interface by hand. The potentials have no explicit long-range electrostatics. PET-MAD's energies favour large dipoles more than r²SCAN's do, so it probably exaggerates differences between layers. The slab's free faces can set its gap. The melt's height is fixed by an assumed volume for each oxide, which the added thickness mostly repeats.", "note": "This is one small glass. Its step scatters from glass to glass by 0.6 to 1.2 V, depending on the layer, so only the mean of many is a prediction. A state's shares are as the DFT code divides it among the atoms, and another division would give other shares.", "zero_of_the_shifts": "The blank only adds HfO₂ to HfO₂, which should shift nothing, yet its vacuum step lies 0.26 ± 0.05 V from that of the stack with no layer, for an unknown cause. So the zero of these shifts is unsure by about that much, and those from the blank were mostly more negative than the measured ones.", "threshold_shift_of_all_cells_V": {"mean": -0.633, "standard_error": 0.081, "cells": 126, "mean_from_the_stack_with_no_layer": -0.372}, "r2SCAN": {"vacuum_step_hafnia_less_silica_eV": -1.813, "slab_gap_eV": 4.084, "highest_filled_state_shares": {"O": 0.93, "Si": 0.04, "Hf": 0.01, "Al": 0.0, "Li": 0.02}, "lowest_empty_state_shares": {"O": 0.39, "Si": 0.0, "Hf": 0.61, "Al": 0.0, "Li": 0.0}, "threshold_shift_V": 0.205, "largest_force_left_eV_per_angstrom": 0.105, "dopants": {"Al": {"effective_coordination_number": 4.7, "oxygen_bond_angstrom": 1.865, "share_of_its_oxygens_on_Si": 0.0, "share_of_its_oxygens_on_Hf": 1.0}, "Li": {"effective_coordination_number": 2.88, "oxygen_bond_angstrom": 1.954, "share_of_its_oxygens_on_Si": 0.57, "share_of_its_oxygens_on_Hf": 0.64}}, "Si_O_Si_bridges": 43, "oxygens_on_one_Si": 11, "O_O_bonds": 0}, "structure_from_the_learned_potentials": {"cell_angstrom": [10.5, 10.5, 28.0], "elements": "O O O Si O Si O Si O O O Si Si O Si O Si O O Si O O O Si Si O O O Si Si O Si O Si O Si O Si O Si O O Si O Si O O O O Si O O O O O O O O O O Si O Si O Si O O O O O Si O Hf Hf O Hf O O O O O O Hf O Hf Hf O Hf O Hf O O O O O Hf Hf Hf O O Hf O Hf O O O O Hf Hf O O O Hf O O O Hf O O Hf O O O Hf O O O O O O Hf O Hf O O O Hf O O Hf O O Hf O O Al Li O O O O Li Li Al Li Li O Li", "tags": "11101001101000111110100100000011100101010110010010110101001111001000111022211212212212111122111211121212112121212212112221222121211121221212122111111111111111", "positions_angstrom": [[2.336, 5.936, 10.087], [3.349, 9.938, 13.207], [4.724, 0.311, 10.061], [3.048, 6.274, 8.673], [6.032, 6.286, 10.253], [3.704, 4.766, 6.208], [3.866, 1.414, 7.718], [2.708, 9.069, 11.867], [1.142, 9.575, 12.495], [5.513, 8.206, 5.593], [6.53, 4.88, 12.35], [8.765, 9.824, 6.526], [5.03, 0.634, 8.535], [2.208, 0.648, 5.769], [10.178, 6.705, 13.352], [4.275, 8.592, 11.391], [5.691, 7.434, 9.196], [6.071, 10.202, 12.275], [8.468, 1.573, 10.08], [8.962, 6.721, 6.717], [3.695, 1.934, 14.715], [8.94, 5.704, 7.997], [10.147, 10.12, 5.681], [2.134, 6.005, 11.688], [7.987, 1.631, 8.512], [7.657, 6.452, 5.746], [0.04, 3.918, 9.154], [5.44, 9.821, 7.644], [5.764, 9.775, 6.037], [8.961, 4.293, 8.793], [9.665, 7.906, 12.341], [5.412, 9.606, 10.92], [0.841, 1.266, 9.353], [3.611, 1.467, 6.118], [2.461, 5.691, 5.605], [3.705, 3.492, 15.128], [8.666, 0.412, 7.716], [9.056, 1.587, 11.59], [1.766, 6.825, 7.852], [1.075, 10.14, 9.384], [6.324, 6.992, 7.791], [7.85, 4.393, 10.03], [3.709, 3.515, 11.187], [6.371, 1.542, 8.585], [6.106, 6.777, 6.185], [9.27, 0.066, 12.132], [8.414, 3.063, 7.863], [5.112, 5.533, 5.782], [2.375, 7.468, 12.263], [1.471, 6.856, 6.243], [6.348, 8.759, 9.891], [10.34, 9.356, 10.127], [4.819, 0.511, 5.441], [3.127, 4.758, 12.123], [8.879, 8.308, 7.122], [5.065, 3.927, 10.368], [3.632, 4.993, 7.828], [3.628, 3.132, 5.795], [8.795, 5.98, 13.841], [10.469, 2.49, 11.467], [10.228, 9.313, 11.759], [6.121, 7.274, 14.749], [1.202, 9.896, 6.188], [1.726, 8.403, 5.708], [6.416, 4.809, 10.738], [1.096, 9.805, 7.792], [4.09, 7.516, 8.871], [7.354, 10.024, 5.709], [8.126, 2.193, 12.761], [2.36, 3.126, 10.326], [0.808, 2.724, 10.046], [10.402, 6.494, 5.975], [4.112, 9.414, 22.125], [9.368, 9.409, 22.137], [5.258, 0.661, 22.559], [0.234, 1.003, 17.012], [1.575, 4.124, 18.993], [0.332, 2.409, 20.74], [9.506, 1.155, 15.427], [5.584, 5.913, 20.74], [5.254, 4.164, 22.554], [4.5, 9.136, 17.034], [4.108, 5.91, 22.124], [8.114, 2.409, 20.554], [2.775, 9.626, 18.122], [1.449, 0.661, 21.022], [7.132, 4.116, 18.873], [6.842, 5.38, 14.203], [9.715, 10.434, 18.246], [8.248, 5.98, 18.411], [0.335, 9.411, 20.742], [8.109, 5.913, 20.553], [9.588, 2.631, 17.965], [9.605, 5.132, 17.273], [4.49, 6.209, 17.248], [1.444, 7.66, 21.018], [4.653, 0.878, 13.373], [2.946, 2.507, 18.415], [6.799, 7.58, 18.804], [2.818, 0.666, 22.497], [7.892, 1.953, 14.712], [0.011, 7.655, 22.552], [2.882, 5.832, 18.404], [5.254, 7.661, 22.555], [1.619, 9.992, 16.552], [6.695, 2.401, 17.059], [8.072, 0.661, 22.515], [5.861, 7.636, 16.72], [4.109, 2.41, 22.126], [1.715, 0.772, 18.872], [2.857, 5.907, 20.535], [0.498, 7.083, 14.678], [1.445, 4.159, 21.019], [2.863, 9.422, 20.537], [1.561, 5.519, 17.006], [5.589, 9.414, 20.745], [5.604, 4.275, 17.324], [7.891, 3.856, 15.032], [2.814, 4.162, 22.493], [9.366, 2.407, 22.136], [0.329, 5.908, 20.736], [7.094, 9.372, 16.823], [8.069, 7.662, 22.51], [6.7, 4.162, 21.036], [0.011, 4.158, 22.554], [4.172, 0.88, 18.119], [2.862, 2.409, 20.536], [1.429, 2.643, 16.966], [2.815, 7.663, 22.487], [6.164, 0.8, 14.941], [5.84, 0.5, 17.055], [0.655, 5.635, 12.391], [9.363, 5.907, 22.136], [2.44, 4.279, 14.634], [8.068, 4.16, 22.51], [8.118, 9.419, 20.554], [8.276, 9.244, 18.49], [0.015, 0.658, 22.557], [2.167, 7.743, 18.726], [6.704, 0.662, 21.039], [7.063, 0.688, 18.826], [5.588, 2.411, 20.746], [6.699, 7.662, 21.037], [9.381, 7.617, 18.19], [6.993, 5.818, 16.784], [7.934, 2.415, 18.585], [9.269, 5.041, 15.457], [3.889, 3.295, 16.751], [4.149, 2.281, 12.108], [5.195, 4.306, 15.036], [2.33, 9.681, 10.31], [6.276, 8.63, 13.424], [1.655, 9.431, 14.464], [0.431, 4.021, 17.59], [1.88, 5.905, 15.209], [1.43, 3.891, 13.168], [4.275, 4.171, 18.884], [0.217, 6.947, 16.866]]}, "structure_after_r2SCAN": {"cell_angstrom": [10.5, 10.5, 28.0], "elements": "O O O Si O Si O Si O O O Si Si O Si O Si O O Si O O O Si Si O O O Si Si O Si O Si O Si O Si O Si O O Si O Si O O O O Si O O O O O O O O O O Si O Si O Si O O O O O Si O Hf Hf O Hf O O O O O O Hf O Hf Hf O Hf O Hf O O O O O Hf Hf Hf O O Hf O Hf O O O O Hf Hf O O O Hf O O O Hf O O Hf O O O Hf O O O O O O Hf O Hf O O O Hf O O Hf O O Hf O O Al Li O O O O Li Li Al Li Li O Li", "tags": "11101001101000111110100100000011100101010110010010110101001111001000111022211212212212111122111211121212112121212212112221222121211121221212122111111111111111", "positions_angstrom": [[2.319, 5.954, 10.074], [3.351, 9.97, 13.135], [4.704, 0.306, 10.054], [3.048, 6.274, 8.673], [6.067, 6.323, 10.268], [3.704, 4.766, 6.208], [3.866, 1.414, 7.718], [2.721, 9.072, 11.821], [1.146, 9.576, 12.443], [5.513, 8.206, 5.593], [6.516, 4.832, 12.293], [8.765, 9.824, 6.526], [5.03, 0.634, 8.535], [2.208, 0.648, 5.769], [10.187, 6.751, 13.237], [4.284, 8.583, 11.348], [5.694, 7.439, 9.189], [6.107, 10.213, 12.209], [8.487, 1.58, 10.068], [8.962, 6.721, 6.717], [3.708, 1.967, 14.584], [8.94, 5.704, 7.997], [10.147, 10.12, 5.681], [2.173, 6.026, 11.671], [7.987, 1.631, 8.512], [7.657, 6.452, 5.746], [0.04, 3.918, 9.154], [5.44, 9.821, 7.644], [5.764, 9.775, 6.037], [8.961, 4.293, 8.793], [9.655, 7.936, 12.233], [5.417, 9.597, 10.884], [0.88, 1.291, 9.342], [3.611, 1.467, 6.118], [2.461, 5.691, 5.605], [3.699, 3.532, 14.956], [8.666, 0.412, 7.716], [9.048, 1.613, 11.583], [1.766, 6.825, 7.852], [1.084, 10.164, 9.365], [6.324, 6.992, 7.791], [7.857, 4.396, 10.019], [3.74, 3.56, 11.122], [6.371, 1.542, 8.585], [6.106, 6.777, 6.185], [9.28, 0.1, 12.139], [8.414, 3.063, 7.863], [5.112, 5.533, 5.782], [2.402, 7.48, 12.269], [1.471, 6.856, 6.243], [6.362, 8.773, 9.857], [10.32, 9.426, 10.09], [4.819, 0.511, 5.441], [3.205, 4.808, 12.07], [8.879, 8.308, 7.122], [5.06, 3.975, 10.254], [3.632, 4.993, 7.828], [3.628, 3.132, 5.795], [8.803, 6.033, 13.708], [10.47, 2.507, 11.468], [10.227, 9.36, 11.713], [6.168, 7.372, 14.576], [1.202, 9.896, 6.188], [1.726, 8.403, 5.708], [6.415, 4.82, 10.684], [1.096, 9.805, 7.792], [4.09, 7.516, 8.871], [7.354, 10.024, 5.709], [8.072, 2.228, 12.704], [2.348, 3.167, 10.34], [0.809, 2.739, 10.042], [10.402, 6.494, 5.975], [4.11, 9.476, 21.904], [9.367, 9.472, 21.916], [5.257, 0.723, 22.338], [0.234, 1.058, 16.823], [1.566, 4.184, 18.774], [0.33, 2.471, 20.52], [9.464, 1.216, 15.283], [5.582, 5.975, 20.519], [5.253, 4.226, 22.334], [4.485, 9.194, 16.846], [4.106, 5.973, 21.904], [8.113, 2.472, 20.333], [2.763, 9.682, 17.916], [1.448, 0.723, 20.802], [7.13, 4.166, 18.654], [6.858, 5.455, 14.092], [9.694, 10.517, 18.064], [8.251, 6.041, 18.189], [0.333, 9.473, 20.521], [8.108, 5.975, 20.333], [9.6, 2.698, 17.772], [9.608, 5.185, 17.074], [4.487, 6.269, 17.046], [1.443, 7.722, 20.798], [4.663, 0.89, 13.256], [2.933, 2.562, 18.209], [6.8, 7.638, 18.599], [2.817, 0.728, 22.277], [7.839, 2.043, 14.662], [0.01, 7.718, 22.332], [2.869, 5.894, 18.18], [5.252, 7.724, 22.335], [1.601, 10.025, 16.355], [6.739, 2.44, 16.819], [8.071, 0.724, 22.295], [5.857, 7.703, 16.529], [4.107, 2.473, 21.906], [1.695, 0.831, 18.656], [2.856, 5.97, 20.315], [0.49, 7.162, 14.566], [1.444, 4.221, 20.799], [2.862, 9.484, 20.316], [1.567, 5.569, 16.783], [5.588, 9.476, 20.525], [5.59, 4.345, 17.131], [7.917, 3.948, 14.921], [2.813, 4.225, 22.272], [9.365, 2.469, 21.916], [0.328, 5.97, 20.516], [7.081, 9.431, 16.633], [8.067, 7.724, 22.29], [6.698, 4.224, 20.815], [0.01, 4.22, 22.334], [4.148, 0.932, 17.935], [2.86, 2.471, 20.316], [1.427, 2.694, 16.749], [2.814, 7.725, 22.267], [6.139, 0.825, 14.808], [5.811, 0.541, 16.875], [0.677, 5.657, 12.333], [9.362, 5.97, 21.915], [2.413, 4.286, 14.463], [8.067, 4.223, 22.289], [8.117, 9.481, 20.334], [8.278, 9.304, 18.276], [0.014, 0.72, 22.336], [2.155, 7.8, 18.52], [6.702, 0.725, 20.819], [7.042, 0.762, 18.623], [5.587, 2.474, 20.526], [6.697, 7.724, 20.816], [9.365, 7.684, 17.936], [6.987, 5.886, 16.581], [7.938, 2.473, 18.365], [9.326, 5.064, 15.251], [3.881, 3.356, 16.579], [4.22, 2.324, 12.01], [5.185, 4.36, 14.884], [2.334, 9.665, 10.27], [6.615, 8.764, 13.355], [1.619, 9.39, 14.388], [0.431, 4.07, 17.369], [1.906, 5.951, 14.991], [1.389, 3.833, 13.013], [4.276, 4.235, 18.696], [0.221, 7.018, 16.609]]}, "run_times": ["melt and quench of 2 cells with the learned potential PET-MAD, 64 runs (158 atoms): 1,994 to 8,509 s each on 4 vCPUs (AMD EPYC, Intel Xeon).", "r²SCAN relaxation, 126 runs (158 atoms): 89 to 1,089 s each on 16 vCPUs (AMD EPYC, Intel Xeon).", "HSE06 single point, 4 runs (158 atoms): 384 to 628 s each on 16 vCPUs (AMD EPYC, Intel Xeon)."]}